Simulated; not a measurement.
{"formula": "Sc2AuZn", "space_group": "Pmmn", "property": "plasma frequency and Fermi velocity", "method": {"name": "r²SCAN", "program": "The DFT code and BoltzTraP2 26.3.1", "known_error": "In our tests on 28 metals, its plasma frequencies missed the measured ones by 13% in the median and were mostly too high, most of all in the magnets Fe and FeSn, at 1.7 and 2.6 times the measured."}, "notes": ["BoltzTraP2 interpolated the bands from 4116 irreducible k-points. The sums over the Fermi surface are at 300 K, without spin–orbit coupling. The plasma frequency is Drude's, unscreened. All electrons are taken to have one mean free path λ, which isn't calculated. Correlations that make electrons heavier are left out."], "values": {"plasma_frequency_eV": 3.55, "rms_fermi_velocity_1e5_m_per_s": 5.57, "resistivity_times_mean_free_path_1e-16_ohm_m2": 22.4, "lowest_plasma_frequency_eV": 1.83, "highest_plasma_frequency_eV": 5.1, "resistivity_times_mean_free_path_along_best_axis_1e-16_ohm_m2": 11.6, "resistivity_times_mean_free_path_along_worst_axis_1e-16_ohm_m2": 73.5}, "structure": {"origin_choice": 2, "cell": {"a": 4.676, "b": 6.54, "c": 4.928}, "sites": [["Sc", "4e", 0.25, 0.5036, 0.2229], ["Au", "2a", 0.25, 0.25, 0.6819], ["Zn", "2b", 0.25, 0.75, 0.6991]], "relaxed_in": "r²SCAN", "starting_structure": "a calculated one from the Alexandria database"}, "ground_state": {"method": "r²SCAN", "program": "dft", "energy_above_hull_meV_per_atom": 0, "magnetic_order": "none"}, "notes_on_the_results": {"notes": ["The plasma frequency is 5.10 eV along b, 2.89 along a and 1.83 along c, with a root mean square of 3.55. On their own k-mesh, these sums have 0.29 states per eV and atom at the Fermi level.", "The resistivity times λ is 11.6 × 10⁻¹⁶ Ω m² along b, 29.3 along a and 73.5 along c, with a harmonic mean of 22.4."]}, "run_times": {"this_property": ["r²SCAN single point with band energies (8 atoms, 280 k-points, bands at 96 k-points): 30 s on 4 vCPUs (Intel Xeon).", "r²SCAN single point with band energies, 10 runs (8 atoms, 280 k-points): from 7 s (bands at 320 k-points) to 40 s (bands at 1,568 k-points) on 16 vCPUs, summing to 3.8 min.", "BoltzTraP2, band interpolation and Boltzmann transport, 4 runs (8 atoms, 8 bands): from 4 s (96 irreducible k-points) to 15 s (1,568 irreducible k-points) on 4 vCPUs (AMD EPYC), summing to 28 s.", "BoltzTraP2, band interpolation and Boltzmann transport (8 atoms, 8 bands, 4,116 irreducible k-points): 50 s on 32 vCPUs (AMD EPYC).", "Together these used 91 vCPU-minutes."]}}